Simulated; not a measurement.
{"material": "amorphous SiO₂/largely crystalline HfO₂ with an oxide layer of 75% Rb and 25% Ta", "family": "dipole layers between amorphous silica and largely crystalline hafnia", "design": {"dopant": "Ta", "codopant": "Rb", "share": 75}, "added_cations_1e14_per_cm2": {"Rb": 5.44, "Ta": 1.81}, "method": "Learned potentials made this structure. NEP89 quenched the two films, and PET-MAD relaxed them, and then, with every mass set to 25 u, melted the middle of the stack at 5000 K, held it at 3200 K for 4.5 ps, cooled it to 1400 K in 9 ps and then to 100 K, and relaxed it. r²SCAN at 500 eV (PAW, Γ point, dipole correction) then relaxed it for up to 12 steps, towards 0.12 eV/Å. Atoms tagged 0 stayed where the potentials put them, and those tagged 2 moved as one body. The undoped stacks' and crystalline oxides' values were calculated beforehand in the DFT code, with the same PAW files. A threshold shift is the vacuum step of a blank, which is the same stack with a layer of HfO₂, less this stack's.", "check_against_measurements": "This method missed its check: for six elements, differences between mean shifts were 0.32 V off, where 0.25 was allowed and predicting no change gives 0.44. That supports a large change's direction, and not its size. The other quantities are unchecked. No measured shift was compared for Rb.", "limits": "There is no silicon channel, gate metal or fixed charge, and the layer was put at the interface by hand. The potentials have no explicit long-range electrostatics. PET-MAD's energies favour large dipoles more than r²SCAN's do, so it probably exaggerates differences between layers. The slab's free faces can set its gap. The melt's height is fixed by an assumed volume for each oxide, which the added thickness mostly repeats.", "note": "This is one small glass. Its step scatters from glass to glass by 0.6 to 1.2 V, depending on the layer, so only the mean of many is a prediction. A state's shares are as the DFT code divides it among the atoms, and another division would give other shares.", "zero_of_the_shifts": "The blank only adds HfO₂ to HfO₂, which should shift nothing, yet its vacuum step lies 0.26 ± 0.05 V from that of the stack with no layer, for an unknown cause. So the zero of these shifts is unsure by about that much, and those from the blank were mostly more negative than the measured ones.", "threshold_shift_of_all_cells_V": {"mean": -1.514, "standard_error": 0.102, "cells": 122, "mean_from_the_stack_with_no_layer": -1.242}, "r2SCAN": {"vacuum_step_hafnia_less_silica_eV": -0.283, "slab_gap_eV": 3.845, "highest_filled_state_shares": {"Si": 0.0, "O": 0.93, "Hf": 0.06, "Rb": 0.01, "Ta": 0.0}, "lowest_empty_state_shares": {"Si": 0.0, "O": 0.41, "Hf": 0.56, "Rb": 0.02, "Ta": 0.01}, "threshold_shift_V": -1.243, "largest_force_left_eV_per_angstrom": 0.081, "dopants": {"Rb": {"effective_coordination_number": 5.24, "oxygen_bond_angstrom": 2.902, "share_of_its_oxygens_on_Si": 0.47, "share_of_its_oxygens_on_Hf": 0.63}, "Ta": {"effective_coordination_number": 4.56, "oxygen_bond_angstrom": 1.925, "share_of_its_oxygens_on_Si": 0.0, "share_of_its_oxygens_on_Hf": 0.91}}, "Si_O_Si_bridges": 45, "oxygens_on_one_Si": 6, "O_O_bonds": 0}, "structure_from_the_learned_potentials": {"cell_angstrom": [10.5, 10.5, 30.0], "elements": "Si Si O O Si O Si O Si Si O O O O O O Si O O Si O O Si O O O O O Si O O O O Si O O Si Si O O Si O Si Si O O Si Si O O O O O O Si O O O O O O O Si O O Si O Si Si O O Si O O O Hf Hf O Hf Hf O Hf Hf O O O O O O Hf O O O O O O O O O Hf Hf O O O Hf Hf O O O Hf O O O O Hf O Hf O O Hf Hf O Hf Hf Hf Hf O O O O O Hf O Hf O O O O O Hf O O O Hf Rb O Rb Rb O Ta O Rb Ta Rb O O O O Rb O", "tags": "1010111100011110001000011011000000011001111000111010100111000110000100011122122211121221221112212221211211121222212111221211212111222211212111221111111111111111", "positions_angstrom": [[0.434, 4.047, 13.858], [3.743, 7.962, 6.506], [0.016, 10.49, 13.118], [6.683, 7.696, 8.401], [9.88, 4.975, 11.193], [1.307, 7.949, 9.8], [6.323, 10.056, 12.46], [2.72, 5.658, 9.585], [7.82, 4.75, 7.559], [2.595, 2.684, 7.836], [5.491, 1.182, 6.672], [2.567, 0.671, 12.743], [6.035, 4.346, 12.618], [6.125, 8.764, 13.374], [5.882, 9.902, 10.86], [7.615, 5.301, 9.078], [2.109, 6.927, 8.816], [10.08, 1.79, 8.672], [6.381, 6.47, 10.918], [6.416, 6.373, 9.286], [4.412, 10.348, 8.634], [3.906, 3.559, 8.155], [4.159, 0.345, 7.098], [8.933, 8.576, 13.723], [7.486, 6.349, 13.377], [9.396, 4.462, 7.396], [3.885, 2.946, 12.946], [4.194, 1.332, 10.811], [6.806, 7.455, 6.789], [1.114, 6.364, 7.684], [6.284, 1.548, 9.169], [2.072, 2.208, 9.272], [2.573, 7.153, 5.654], [4.028, 4.717, 9.276], [5.128, 5.672, 8.623], [0.074, 3.792, 10.313], [10.152, 7.922, 9.924], [6.64, 1.864, 7.603], [7.368, 5.939, 6.534], [9.714, 3.818, 14.907], [1.006, 1.153, 12.574], [0.176, 5.094, 12.614], [9.244, 9.615, 12.56], [9.496, 8.738, 6.861], [3.752, 9.564, 6.206], [1.523, 3.654, 7.162], [3.98, 1.439, 12.416], [0.552, 2.313, 9.837], [4.404, 4.123, 10.692], [0.493, 5.216, 5.466], [8.344, 4.635, 11.554], [6.892, 3.44, 7.326], [3.712, 5.658, 12.861], [9.544, 8.254, 8.422], [1.056, 6.641, 6.092], [9.886, 6.395, 10.404], [9.644, 8.934, 11.096], [0.537, 1.246, 11.029], [3.296, 7.754, 8.07], [2.926, 1.389, 6.945], [8.011, 1.134, 7.206], [7.891, 0.056, 12.412], [4.413, 4.376, 12.318], [10.473, 7.84, 5.909], [5.292, 7.533, 6.174], [9.605, 1.288, 7.178], [10.063, 10.273, 6.796], [5.224, 0.534, 9.867], [0.107, 3.94, 6.458], [7.954, 8.522, 6.319], [10.096, 2.412, 6.07], [7.075, 5.488, 12.118], [0.258, 2.513, 18.27], [6.183, 9.108, 20.946], [1.944, 4.033, 22.717], [8.664, 0.532, 24.099], [7.592, 3.782, 20.456], [4.662, 7.538, 22.523], [3.417, 0.534, 24.108], [6.078, 2.284, 22.998], [7.131, 7.852, 18.635], [7.958, 6.204, 17.642], [0.664, 6.364, 18.801], [9.914, 4.037, 22.512], [0.827, 1.983, 20.9], [9.913, 0.535, 22.516], [4.713, 2.288, 24.475], [6.137, 2.438, 20.81], [4.663, 0.538, 22.521], [0.83, 5.784, 22.998], [2.03, 0.325, 18.558], [1.517, 4.694, 14.899], [4.701, 0.161, 19.421], [9.912, 7.536, 22.513], [1.943, 7.536, 22.718], [0.825, 2.62, 13.179], [9.961, 2.287, 24.473], [7.521, 9.285, 24.522], [7.52, 5.78, 24.528], [2.861, 0.603, 20.353], [6.078, 9.284, 23.0], [1.888, 4.641, 18.021], [3.171, 2.52, 20.001], [2.27, 2.285, 24.534], [8.438, 9.538, 17.306], [6.78, 0.462, 20.335], [1.884, 7.799, 19.434], [2.271, 9.285, 24.533], [1.142, 9.815, 20.893], [3.415, 7.535, 24.11], [7.192, 0.534, 22.707], [4.663, 4.042, 22.523], [1.943, 0.535, 22.72], [9.778, 5.282, 17.45], [0.83, 2.284, 23.002], [1.345, 9.847, 16.211], [7.354, 7.759, 14.761], [6.956, 5.802, 20.936], [9.962, 9.281, 24.473], [8.667, 7.531, 24.099], [7.823, 7.702, 20.547], [7.52, 2.282, 24.522], [10.06, 0.425, 20.33], [0.534, 3.968, 16.563], [0.829, 9.284, 23.001], [2.169, 8.786, 17.749], [7.193, 4.035, 22.708], [1.354, 7.167, 17.019], [6.647, 9.36, 16.187], [10.044, 10.072, 18.462], [7.19, 7.532, 22.715], [3.415, 4.034, 24.109], [9.962, 5.782, 24.47], [8.666, 4.032, 24.098], [0.965, 5.209, 20.487], [6.731, 6.292, 16.089], [4.712, 5.785, 24.485], [7.053, 0.237, 18.352], [2.27, 5.785, 24.529], [1.463, 3.46, 19.677], [8.512, 1.901, 20.275], [8.502, 9.682, 20.601], [4.714, 9.287, 24.479], [6.076, 5.782, 23.006], [4.815, 3.18, 17.944], [5.313, 0.723, 13.048], [7.426, 2.316, 14.563], [3.857, 5.972, 15.582], [8.811, 7.817, 16.384], [5.33, 10.047, 17.503], [9.318, 6.914, 19.43], [4.296, 6.74, 19.978], [0.535, 0.824, 17.014], [3.756, 8.004, 11.675], [7.309, 4.471, 18.651], [4.106, 8.574, 17.418], [4.692, 0.889, 16.577], [9.282, 0.548, 16.26], [0.784, 7.525, 14.431], [1.262, 2.148, 15.959]]}, "structure_after_r2SCAN": {"cell_angstrom": [10.5, 10.5, 30.0], "elements": "Si Si O O Si O Si O Si Si O O O O O O Si O O Si O O Si O O O O O Si O O O O Si O O Si Si O O Si O Si Si O O Si Si O O O O O O Si O O O O O O O Si O O Si O Si Si O O Si O O O Hf Hf O Hf Hf O Hf Hf O O O O O O Hf O O O O O O O O O Hf Hf O O O Hf Hf O O O Hf O O O O Hf O Hf O O Hf Hf O Hf Hf Hf Hf O O O O O Hf O Hf O O O O O Hf O O O Hf Rb O Rb Rb O Ta O Rb Ta Rb O O O O Rb O", "tags": "1010111100011110001000011011000000011001111000111010100111000110000100011122122211121221221112212221211211121222212111221211212111222211212111221111111111111111", "positions_angstrom": [[0.516, 4.081, 13.752], [3.743, 7.962, 6.506], [0.015, 10.528, 13.094], [6.683, 7.696, 8.401], [9.898, 4.979, 11.14], [1.316, 7.954, 9.796], [6.344, 10.027, 12.426], [2.722, 5.658, 9.582], [7.82, 4.75, 7.559], [2.595, 2.684, 7.836], [5.491, 1.182, 6.672], [2.575, 0.668, 12.731], [6.076, 4.31, 12.576], [6.166, 8.704, 13.292], [5.899, 9.888, 10.828], [7.615, 5.301, 9.078], [2.109, 6.927, 8.816], [10.08, 1.79, 8.672], [6.395, 6.453, 10.913], [6.416, 6.373, 9.286], [4.412, 10.348, 8.634], [3.906, 3.559, 8.155], [4.159, 0.345, 7.098], [8.988, 8.554, 13.636], [7.581, 6.303, 13.31], [9.396, 4.462, 7.396], [3.928, 2.929, 12.936], [4.2, 1.318, 10.81], [6.806, 7.455, 6.789], [1.114, 6.364, 7.684], [6.284, 1.548, 9.169], [2.072, 2.208, 9.272], [2.573, 7.153, 5.654], [4.028, 4.717, 9.276], [5.128, 5.672, 8.623], [0.094, 3.797, 10.264], [10.161, 7.931, 9.911], [6.64, 1.864, 7.603], [7.368, 5.939, 6.534], [9.814, 3.843, 14.812], [1.024, 1.163, 12.533], [0.223, 5.143, 12.532], [9.264, 9.638, 12.518], [9.496, 8.738, 6.861], [3.752, 9.564, 6.206], [1.523, 3.654, 7.162], [4.0, 1.416, 12.419], [0.556, 2.306, 9.832], [4.418, 4.098, 10.674], [0.493, 5.216, 5.466], [8.373, 4.591, 11.491], [6.892, 3.44, 7.326], [3.77, 5.649, 12.823], [9.544, 8.254, 8.422], [1.056, 6.641, 6.092], [9.879, 6.403, 10.358], [9.666, 8.968, 11.054], [0.548, 1.207, 10.987], [3.296, 7.754, 8.07], [2.926, 1.389, 6.945], [8.011, 1.134, 7.206], [7.901, 0.061, 12.377], [4.455, 4.351, 12.297], [10.473, 7.84, 5.909], [5.292, 7.533, 6.174], [9.605, 1.288, 7.178], [10.063, 10.273, 6.796], [5.23, 0.528, 9.865], [0.107, 3.94, 6.458], [7.954, 8.522, 6.319], [10.096, 2.412, 6.07], [7.115, 5.45, 12.076], [0.463, 2.5, 18.07], [6.374, 9.078, 20.715], [2.112, 3.998, 22.486], [8.832, 0.497, 23.868], [7.794, 3.735, 20.269], [4.83, 7.503, 22.292], [3.585, 0.499, 23.877], [6.246, 2.249, 22.767], [7.317, 7.826, 18.463], [8.143, 6.175, 17.498], [0.874, 6.374, 18.626], [10.082, 4.001, 22.281], [1.044, 1.942, 20.672], [10.081, 0.5, 22.285], [4.881, 2.252, 24.244], [6.328, 2.402, 20.582], [4.831, 0.503, 22.289], [0.998, 5.749, 22.767], [2.199, 0.329, 18.358], [1.634, 4.696, 14.759], [4.869, 0.144, 19.213], [10.08, 7.5, 22.282], [2.111, 7.501, 22.487], [0.861, 2.67, 13.024], [10.129, 2.252, 24.242], [7.689, 9.25, 24.291], [7.688, 5.745, 24.296], [3.031, 0.608, 20.164], [6.246, 9.249, 22.769], [2.078, 4.644, 17.842], [3.367, 2.513, 19.781], [2.438, 2.249, 24.303], [8.61, 9.497, 17.147], [6.973, 0.435, 20.137], [2.138, 7.774, 19.235], [2.439, 9.25, 24.302], [1.315, 9.777, 20.665], [3.583, 7.499, 23.879], [7.36, 0.499, 22.476], [4.831, 4.007, 22.292], [2.111, 0.499, 22.489], [9.977, 5.281, 17.305], [0.998, 2.249, 22.771], [1.562, 9.85, 15.99], [7.432, 7.722, 14.687], [7.159, 5.772, 20.714], [10.13, 9.245, 24.242], [8.834, 7.496, 23.868], [8.034, 7.684, 20.369], [7.687, 2.247, 24.29], [10.25, 0.395, 20.103], [0.681, 3.938, 16.435], [0.997, 9.248, 22.77], [2.355, 8.799, 17.565], [7.361, 3.999, 22.477], [1.507, 7.204, 16.835], [6.815, 9.356, 16.012], [10.247, 10.021, 18.244], [7.357, 7.497, 22.484], [3.583, 3.999, 23.878], [10.13, 5.746, 24.239], [8.834, 3.996, 23.866], [1.141, 5.202, 20.313], [6.835, 6.255, 16.005], [4.88, 5.75, 24.253], [7.229, 0.211, 18.156], [2.438, 5.75, 24.298], [1.663, 3.461, 19.498], [8.718, 1.881, 20.053], [8.7, 9.66, 20.38], [4.882, 9.252, 24.248], [6.244, 5.747, 22.775], [5.019, 3.234, 17.768], [5.324, 0.674, 13.032], [7.567, 2.295, 14.467], [3.959, 5.975, 15.52], [8.95, 7.766, 16.216], [5.491, 10.088, 17.3], [9.529, 6.945, 19.225], [4.618, 6.837, 19.674], [0.71, 0.793, 16.787], [3.78, 7.989, 11.674], [7.526, 4.415, 18.463], [4.281, 8.604, 17.178], [4.896, 0.952, 16.377], [9.444, 0.493, 16.072], [0.866, 7.53, 14.302], [1.366, 2.123, 15.705]]}, "run_times": ["melt and quench of 2 cells with the learned potential PET-MAD, 64 runs (160 atoms): 2,483 to 6,581 s each on 4 vCPUs (AMD EPYC, Intel Xeon).", "r²SCAN relaxation, 122 runs (160 atoms): 119 to 1,539 s each on 16 vCPUs (AMD EPYC, Intel Xeon).", "HSE06 single point, 3 runs (160 atoms): 380 to 467 s each on 16 vCPUs (AMD EPYC)."]}